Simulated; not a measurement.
{"formula": "CoAu3Sn6", "space_group": "P2_1/c", "property": "relaxed structure and formation energy", "method": {"name": "r²SCAN", "program": "dft", "known_error": "On magnetic metals in our tests, it missed measured formation enthalpies by 0.08 eV per atom and volumes by 2% on average. Its competing phases and elements may have used any of our builds. Put on one zero, their energies agreed within 0.13 meV per atom in nine of ten, but about one magnetic run in fifty ended in another state."}, "notes": ["A learned potential took the relaxation's first steps, and DFT finished it. No distortion of lower symmetry was looked for, except any that an order of spins or orbitals brings, so the crystal may be unstable against one.", "The values with spin–orbit coupling rest on a further run, with no atom moved and the spins started along c. All the others leave it out.", "The hull is built from a list of measured and predicted phases of these elements, in the same method. Most of those were relaxed by a learned potential and then loosely by DFT, which in a few left the potential's cell as it was.", "In our tests the cohesive energies of 22 transition metals missed by 0.4 eV per atom on average, and a compound carries its elements' errors in proportion.", "The states at the Fermi level are averaged over about 0.1 eV.", "A label such as Au1 counts that element's sites, in the structure's order.", "The formation energy is relative to ferromagnetic fcc Co (lower in r²SCAN than its usual form), fcc Au and grey Sn.", "Our list of phases has no other structure of this formula, so none was compared.", "r²SCAN puts the magnetic metals Cr, Fe and Co too low in energy beside many of their compounds, so one that has been made can seem unstable, most of all where that element is among its competing phases. In our tests, the formation energies of CoSb, Co₂P, Zr₂Co, HfCo₂, FeGe, FeSi and Cr₃Si lay about 0.1 to 0.2 eV per atom above measured ones, but those of Pt's alloys with Cr or Fe (CrPt₃, FePt, FePt₃ and Fe₃Pt) lay about as far below. r²SCAN puts grey tin, the reference for Sn, about 0.1 eV per atom too far below white tin, the metal (against the real difference in Mehl et al., arXiv:2010.07168). So a metal's formation energy can be about 0.1 eV too high for each Sn atom, as our fit to measured intermetallics also finds, with a wide scatter. That changes its energy above the hull only where elemental Sn is a competing phase.", "r²SCAN can give a metal moments that are too large, or that the real one lacks, and can choose the wrong order."], "caution": "Some of these results are doubtful; see the notes after them.", "values": {"formation_energy_eV_per_atom": -0.02, "energy_above_hull_meV_per_atom": 66, "cohesive_energy_eV_per_atom": 3.48, "band_gap_eV": 0.0, "states_at_fermi_level_per_eV_per_atom": 0.41, "unenhanced_sommerfeld_coefficient_mJ_per_K2_per_mol_of_atoms": 0.96, "density_g_per_cm3": 10.11, "volume_Å3_per_atom": 22.37, "magnetic_order": "antiferromagnetic", "kind_of_order_is_decided_in_this_method": true, "net_moment_μB_per_formula_unit": 0.0, "formation_energy_with_spin_orbit_eV_per_atom": -0.025, "band_gap_with_spin_orbit_eV": 0.0, "states_at_fermi_level_with_spin_orbit_per_eV_per_atom": 0.41, "dimensions_of_bonding": 3, "is_polar": false, "nearest_neighbours_Å": {"Co–Sn": 2.57, "Au–Sn": 2.75}, "neighbours": {"Co": "6 Sn (4 at 2.57 and 2 at 2.63 Å) and 2 Au at 2.92 Å", "Au1": "6 Sn (2 at 2.75, 2 at 2.80 and 2 at 2.86 Å) [octahedron, angles 75 to 105°]", "Au2": "7 Sn at 2.75 to 3.10 Å and 1 Co at 2.92 Å", "Sn1": "1 Co at 2.57 Å, 4 Au at 2.75 to 3.10 Å and 3 Sn (1 at 3.17, 1 at 3.25 and 1 at 3.31 Å)", "Sn2": "1 Co at 2.63 Å, 3 Au (1 at 2.86, 1 at 2.89 and 1 at 2.93 Å) and 3 Sn (1 at 3.17, 1 at 3.25 and 1 at 3.33 Å)", "Sn3": "1 Co at 2.57 Å, 3 Au (1 at 2.75, 1 at 2.79 and 1 at 2.80 Å) and 2 Sn at 3.31 and 3.33 Å"}, "shortest_distances_of_other_pairs_Å": {"Au–Au": 3.57}, "lowest_mixture_of_other_formulas": [{"formula": "Au2Sn3", "space_group": "Pnma", "share_of_atoms": 0.75, "formation_energy_eV_per_atom": -0.115, "structure_is_from": "our own calculations"}, {"formula": "Sn", "share_of_atoms": 0.15}, {"formula": "Co", "share_of_atoms": 0.1}], "energy_above_that_mixture_meV_per_atom": 66}, "structure": {"cell": {"a": 7.038, "b": 6.584, "c": 11.592, "beta": 123.59}, "sites": [["Co", "2a", 0, 0, 0], ["Au", "2d", 0.5, 0, 0.5], ["Au", "4e", 0.1909, 0.1748, 0.7063], ["Sn", "4e", 0.0867, 0.1712, 0.4186], ["Sn", "4e", 0.2448, 0.6298, 0.4071], ["Sn", "4e", 0.3867, 0.5541, 0.7293]], "relaxed_in": "r²SCAN", "before_relaxation": {"source": "a calculated one from the Alexandria database", "space_group": "P2_1/c", "cell": {"a": 7.115, "b": 6.653, "c": 11.738, "beta": 124.56}, "sites": [["Co", "2a", 0, 0, 0], ["Au", "2d", 0.5, 0, 0.5], ["Au", "4e", 0.1935, 0.1761, 0.7119], ["Sn", "4e", 0.0855, 0.1703, 0.4225], ["Sn", "4e", 0.2469, 0.6264, 0.4104], ["Sn", "4e", 0.3855, 0.5577, 0.7302]]}}, "notes_on_the_results": {"notes": ["In its magnetic order, a distortion strains the crystal by up to 0.2% and shifts atoms by up to 0.01 Å, which is averaged out in the structure that is given."]}, "run_times": {"relaxation_and_ground_state": ["The learned potential PET-OMat, first guess at the structure, which DFT may not use (20 atoms): 11 s on 4 vCPUs (AMD EPYC).", "r²SCAN single point (20 atoms, 24 k-points, spin-polarised): 60 s on 4 vCPUs (Intel Xeon).", "r²SCAN single point, 18 runs: from 6 s (20 atoms, 72 k-points, light settings) to 3.1 min (40 atoms, 36 k-points, spin-polarised, light settings) on 16 vCPUs, summing to 20 min.", "r²SCAN relaxation, 9 runs (spin-polarised): from 79 s (20 atoms, 90 k-points, 9 steps) to 13 min (40 atoms, 48 k-points, 13 steps) on 16 vCPUs, summing to 49 min.", "r²SCAN relaxation (40 atoms, 48 k-points, spin-polarised, 8 steps): 3.6 h on 32 vCPUs (Intel Xeon).", "r²SCAN single point, 2 runs (40 atoms, 108 k-points, spin-polarised): 78 min to 1.7 h each on 32 vCPUs (Intel Xeon).", "r²SCAN relaxation, out of memory (40 atoms, 108 k-points, spin-polarised): 8 s on 32 vCPUs (Intel Xeon).", "r²SCAN single point with band energies (40 atoms, 96 k-points, bands at 174 k-points, spin-polarised): 12 min on 16 vCPUs (Intel Xeon).", "r²SCAN single point with density of states (40 atoms, 3×3×3 k-mesh, 6×6×6 k-mesh for the density of states, spin-polarised): 97 s on 16 vCPUs (AMD EPYC).", "r²SCAN+SOC single point with density of states (40 atoms, 3×3×3 k-mesh, 6×6×6 k-mesh for the density of states): 7.0 min on 16 vCPUs (AMD EPYC).", "Together these used 235 vCPU-hours."]}}